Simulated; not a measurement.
{"formula": "SrMg2Zn2Ga2", "space_group": "R-3m", "property": "electric field gradients and quadrupole couplings", "method": {"name": "r²SCAN", "program": "dft", "known_error": "In our tests on 74 crystals, 83 quadrupole couplings of various elements lay typically 10% from the measured ones, and within 25% four times in five, though small ones can be far off."}, "notes": ["The gradients are for atoms at rest. Vzz is the tensor's principal value of largest size. A coupling is the size of eQVzz/h, for the isotope's tabulated quadrupole moment Q (Stone, IAEA, INDC(NDS)-0833, 2021)."], "caution": "Some of these results are doubtful; see the notes after them.", "structure": {"cell": {"a": 4.39, "c": 26.678}, "sites": [["Sr", "3a", 0, 0, 0], ["Mg", "6c", 0, 0, 0.1359], ["Zn", "6c", 0, 0, 0.4213], ["Ga", "6c", 0, 0, 0.2479]], "relaxed_in": "r²SCAN", "starting_structure": "a calculated one from the Alexandria database"}, "values": {"sites": {"Sr": {"Vzz_1e21_V_per_m2": -0.95, "asymmetry": 0.0, "isotope": "87Sr", "quadrupole_coupling_size_MHz": 7.04, "highest_NQR_line_MHz": 1.17}, "Mg": {"Vzz_1e21_V_per_m2": 0.17, "asymmetry": 0.0, "isotope": "25Mg", "quadrupole_coupling_size_MHz": 0.834, "highest_NQR_line_MHz": 0.25}, "Zn": {"Vzz_1e21_V_per_m2": 7.55, "asymmetry": 0.0, "isotope": "67Zn", "quadrupole_coupling_size_MHz": 22.3, "highest_NQR_line_MHz": 6.68}, "Ga": {"Vzz_1e21_V_per_m2": 1.42, "asymmetry": 0.0, "Vzz_axis": "along c", "isotope": "69Ga", "quadrupole_coupling_size_MHz": 5.85, "highest_NQR_line_MHz": 2.93}}}, "ground_state": {"method": "r²SCAN", "program": "dft", "energy_above_hull_meV_per_atom": 12, "magnetic_order": "none"}, "notes_on_the_results": {"notes": ["By Löwdin's projections, Ga's p orbital along the axis of Vzz holds 1.25 electrons, and the two across it 1.17 each on average. These counts move charge from anions to cations, so they compare only between sites with like neighbours, and to about 0.03 electron. In our tests an imbalance of under 0.2 electron followed the gradient poorly.", "At Sr, Mg and Zn, a coarser mesh of k-points may change the gradient by up to a quarter, or by 0.04 × 10²¹ V/m² where it is small."]}, "run_times": {"this_property": ["r²SCAN single point with electric field gradients (7 atoms, 2,700 k-points): 15 s on 16 vCPUs (AMD EPYC).", "r²SCAN single point with electric field gradients (7 atoms, 1,350 k-points): 23 s on 4 vCPUs (AMD EPYC).", "r²SCAN single point (7 atoms, 722 k-points): 22 s on 4 vCPUs (AMD EPYC).", "Together these used 7.0 vCPU-minutes."]}}